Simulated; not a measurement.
{"formula": "UMoO4", "space_group": "Cmmm", "property": "magnetic ground state among collinear orders", "method": {"name": "r²SCAN+U (U = 1 eV on uranium and 2.7 eV on Mo)", "program": "dft", "known_error": "On oxides and halides of Ce and uranium we have tested it on only two measured magnets, which are too few to give its error."}, "notes": ["The moments are spins alone, and a site's is that within a sphere whose radius is about 0.4 of its atom's shortest bond. That holds only a third to three quarters of a 4d or 5d ion's spin.", "The values with spin–orbit coupling rest on a further run, with no atom moved and the spins started along c. All the others leave it out. A small change in an actinide's spin doesn't show that the coupling matters little.", "The moments on uranium are the spins alone, without the orbital moment, which opposes the spin and is usually as large or larger. The real moments on uranium, and their order, may be quite different, or they may vanish.", "The gap in r²SCAN+U may be too narrow, but a U on Mo or W can also open a gap in a crystal that is really a metal."], "caution": "Some of these results are doubtful; see the notes after them.", "values": {"magnetic_order": "ferromagnetic", "kind_of_order_is_decided_in_this_method": true, "net_moment_μB_per_formula_unit": 4.0, "magnetisation_T": 0.57, "site_moments_μB": {"U": 0.99, "Mo": 1.74}, "with_spin_orbit": {"sizes_of_spin_moments_μB": {"U": 0.92, "Mo": 1.74}, "net_spin_moment_μB_per_formula_unit": 3.93}, "without_it_on_the_same_k_points": {"sizes_of_spin_moments_μB": {"U": 0.99, "Mo": 1.74}, "net_spin_moment_μB_per_formula_unit": 4.0}, "list_of_orders": [{"order": "parallel spins", "energy_meV_per_magnetic_atom": 0}, {"order": "spins opposed in none of the U–U pairs at 3.47 Å, half of the Mo–U pairs at 3.82 Å, none at 3.85 Å and half of the U–U pairs at 4.84 Å", "energy_meV_per_magnetic_atom": 5.4}, {"order": "spins opposed in none of the U–U pairs at 3.47 Å, all of the Mo–U pairs at 3.82 Å, none at 3.85 Å and all of the U–U pairs at 4.84 Å", "energy_meV_per_magnetic_atom": 9.2}, {"order": "spins opposed in all of the U–U pairs at 3.47 Å, half of the Mo–U pairs at 3.82 Å, half at 3.85 Å and all of the U–U pairs at 4.84 Å", "energy_meV_per_magnetic_atom": 17.0}, {"order": "Mo opposed to U (spins opposed in none of the U–U pairs at 3.47 Å, all of the Mo–U pairs at 3.82 Å, all at 3.85 Å and none of the U–U pairs at 4.84 Å)", "energy_meV_per_magnetic_atom": 31}]}, "structure": {"cell": {"a": 6.799, "b": 6.878, "c": 3.474}, "sites": [["U", "2a", 0, 0, 0], ["Mo", "2c", 0.5, 0, 0.5], ["O", "4g", 0.3102, 0, 0], ["O", "4j", 0, 0.1932, 0.5]], "relaxed_in": "r²SCAN+U (U = 1 eV on uranium and 2.7 eV on Mo)", "starting_structure": "a calculated one from the Alexandria database"}, "ground_state": {"method": "r²SCAN+U", "program": "dft", "energy_above_hull_meV_per_atom": 18}, "notes_on_the_results": {"notes": ["By their coarse meshes of k-points, the list's energies can be several meV off.", "The crystal lies 18 meV per atom above another structure of this formula, one built by analogy with a form of CrUO₄, in space group Pbcn.", "This is the lowest state found from ten collinear starts. The list's distances and energies, per U or Mo atom, are from rougher runs with fewer k-points, on the structure relaxed from parallel spins. With the two compared states relaxed and with the full k-points, the best other state of short period (spins opposed in none of the U–U pairs at 3.47 Å, all of Mo–U at 3.82 Å, none at 3.85 Å and all of U–U at 4.84 Å) lies 9.2 meV per U or Mo atom higher. An order that turns over less often, as with two layers up and two down, or unevenly, as with one spin in four, lies closer to parallel spins, at +5.4 meV per U or Mo atom with the full k-points, but isn't counted as the best other state. The list leaves out further states, from +13.3 up.", "The electrons with a U may settle in several states, and this is the lowest that a search found in this cell. A run that starts from free atoms' orbitals, with high parallel spins, ends instead in a metal. That lies 99 meV per atom above the lowest state that a search of the orbitals finds, with both on a starting guess that a learned potential had relaxed and DFT hadn't.", "A U works against bonds between atoms of Mo or W, and favours moments in their place. In our tests the U stretched the Mo–Mo pairs of four halides 0.6 to 0.7 Å beyond their measured lengths, which r²SCAN alone missed by 0.2 to 0.3. It stretched two other crystals' by 0.2, and left several as they were. In this crystal, atoms of Mo or W have moments, and their polyhedra share edges or faces. Not all such neighbours really bond. But if these do, their moments, their couplings and the gap may be false, and a form with shorter bonds may be more stable. An oxide may also seem much more stable than it is: of 36 with such moments, the U lowered the energy above the hull in 28, and by over 100 meV per atom in 11."]}}